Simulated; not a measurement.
{"formula": "HgBeSe2", "space_group": "Pna2_1", "property": "point defect", "of": {"defect": "Al on Be's site"}, "method": {"name": "DD-RSH-CAM supercell at one k-point, with the atoms held where r²SCAN left them after a search in PBEsol, and corrected for its size", "program": "VASP 6.6.1, with our DFT code for the band gap and the permittivities, and pydefect 0.10.1 for the correction", "known_error": "Seventeen donors' levels were 0.19 eV from measured ones on average, but the six deeper than 0.1 eV were 0.4 off and the worst 1.7."}, "notes": ["Charges from +1 to −1 were calculated, in a supercell of 48 atoms whose images lie 9.5 Å apart. There, at one mean-value k-point, away from Γ, VASP relaxed eleven defect structures with PBEsol, and then, with r²SCAN, the best at each charge that the defect held. A relaxation stops, often at its first step in the second functional, once it is predicted to gain under 4 meV more in the first or 8 meV in the second, and that gain is counted. One that runs out of steps may have up to 50 meV left. The size correction (after Kumagai and Oba) uses a static permittivity of 13.3 to 14.6 by axis.", "Only the nearest neighbours are listed, so longer bonds may be left out.", "A shallow level's depth isn't the hybrid's own, since the model takes its mass and permittivity from the study in r²SCAN.", "The remaining notes are on the crystal's structure and ground state.", "The gap in r²SCAN is typically 20 to 30% too narrow, by our tests.", "With spin–orbit coupling a gap in r²SCAN is usually too narrow, so it needn't be nearer the real one than the gap without."], "structure": {"cell": {"a": 6.797, "b": 8.027, "c": 6.567}, "sites": [["Hg", "4a", 0.0879, 0.1249, 0], ["Be", "4a", 0.0712, 0.6256, 0.0068], ["Se", "4a", 0.0536, 0.5962, 0.6653], ["Se", "4a", 0.1103, 0.1527, 0.5978]], "relaxed_in": "r²SCAN", "starting_structure": "a calculated one from the Alexandria database"}, "values": {"host_band_gap_eV": 2.24, "stable_charges": [1, 0], "transition_levels": [{"charges": "+1/0", "above_valence_band_eV": 2.23, "below_conduction_band_eV": 0.01, "kind": "shallow donor"}]}, "ground_state": {"method": "r²SCAN", "program": "our DFT code", "energy_above_hull_meV_per_atom": 30, "magnetic_order": "none"}, "notes_on_the_results": {"notes": ["VASP then ran DD-RSH-CAM on three of the defect's structures and on the perfect cell, with the atoms held. Those are the states that were stable in r²SCAN or might become so, and the hybrid hasn't tested any other charge. The valence-band top is the perfect cell's highest level, moved by r²SCAN's step from its k-point to the true top, and the gap of 2.2 eV is DD-RSH-CAM's by our DFT code. These values leave out spin–orbit coupling, which narrows the ground state's gap by 0.10 eV. DD-RSH-CAM's share of exact exchange falls from 100% at short range to 13% at long range, which is the inverse of the crystal's electronic permittivity, and is half way between at 0.4 Å.", "As the Fermi level rises through the gap, the defect's charge goes from +1 to 0. (+1/0) is shallow: no deeper state of its electron was found, and a hydrogen-like model with a calculated band mass of 0.17 free-electron masses binds it by roughly 0.012 eV. No negative state was found to be stable in the gap (though the crossing (+1/−1) lies only 0.30 eV inside the conduction band).", "Counting from the valence-band top, the study from r²SCAN's energies, in HSE06's gap of 1.9 eV, has (+1/0) shallow, about 0.012 eV from the conduction-band bottom by a hydrogen-like model.", "At a charge of +1, it has 4 Se at 2.36 Å, where Be had 4 Se at 2.23 to 2.26 Å.", "In DD-RSH-CAM some of the charge is in a band at a charge of 0, so that state is left out.", "At a charge of −1 the extra electrons spread widely from each of the search's usual starting structures that settled in PBEsol, whose conduction band lies too low. So four distorted starting structures were relaxed again at a k-point where that band lies 0.24 eV higher. The lowest structure that kept those electrons localised was relaxed in r²SCAN at the usual k-point, and kept them there too.", "These further numbers aren't settled. A state at a charge of 0 isn't counted, since some of the charge is in a band. If it is counted, then by DD-RSH-CAM's own states, at +1, 0 and −1, (+1/0) lies 0.58 eV inside the conduction band. The energy of so spread an electron depends on the cell. At its one k-point, the perfect crystal's lowest empty level lies 0.99 eV above the conduction-band bottom, and the electron gains up to 0.23 eV by exchange with itself."]}, "run_times": {"this_property": ["Our DFT code, r²SCAN DFPT permittivity and Born charges with their ground state (16 atoms, 72 k-points, further k-points of its own for the field's response): 77 s on 16 vCPUs (AMD EPYC).", "Our DFT code, RPA@r²SCAN dielectric matrix at one q-point with its ground state (16 atoms, 2 k-points, 1,495 empty bands, 150 eV screening cutoff): 49 s on 16 vCPUs (AMD EPYC).", "Our DFT code, DD-RSH-CAM single point (16 atoms, 54 k-points): 5.2 min on 16 vCPUs (AMD EPYC).", "Our DFT code, r²SCAN single point (16 atoms, 36 k-points): 16 s on 4 vCPUs (AMD EPYC).", "Our DFT code, HSE06 single point (16 atoms, 54 k-points): 5.3 min on 16 vCPUs (Intel Xeon).", "Our DFT code, r²SCAN single point with band energies (16 atoms, 54 k-points, bands at 4 k-points): 27 s on 4 vCPUs (AMD EPYC).", "Our DFT code, r²SCAN DFPT Γ-point phonons, permittivity and Born charges with their ground state (16 atoms, 72 k-points, further k-points of its own for the field's response): 3.0 min on 16 vCPUs (AMD EPYC).", "pydefect, finite-size charge corrections, 20 runs: 2 to 3 s each on 4 vCPUs (AMD EPYC), summing to 51 s.", "Its runs, timed or not, include those on the perfect crystal, and the semilocal search for the defect's structures."]}}